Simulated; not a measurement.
{"formula": "Sr4P2O", "space_group": "P2_1/m", "property": "effective masses", "method": {"name": "r²SCAN+rVV10 without spin–orbit coupling or phonons, as the bare bands' conductivity masses, averaged over each edge's carriers at 300 K", "program": "The DFT code and BoltzTraP2 26.3.1", "known_error": "In our tests against HSE06 with spin–orbit coupling, r²SCAN's mean masses were 8% off for the electrons of 12 semiconductors and 13% off for the holes of nine, which were mostly too light."}, "notes": ["A carrier's mass is the harmonic mean over directions.", "The distance to the next band is the least at one k-point, among the states within 0.1 eV of the edge.", "Coordinates of k are in the reciprocal axes of the conventional cell."], "caution": "The crystal's structure or ground state is in some doubt; see the notes after the results.", "values": {"electron_mass_mₑ": 0.27, "electron_masses_by_direction_mₑ": {"at 2° from the normal to the bc plane": 0.21, "along b": 0.22, "at 2° from c": 0.59}, "electron_density_of_states_mass_mₑ": 0.27, "effective_density_of_conduction_states_at_300_K_per_cm3": 3.6e+18, "conduction_bottom_at": "Γ", "distance_to_the_next_conduction_band_eV": 0.34, "hole_mass_mₑ": 0.63, "hole_masses_by_direction_mₑ": {"along c": 0.24, "along b": 1.9, "normal to the bc plane": 17}, "hole_density_of_states_mass_mₑ": 2.1, "effective_density_of_valence_states_at_300_K_per_cm3": 7.8e+19, "valence_top_at": "near k = (0.22, 0, 0.01)", "distance_to_the_next_valence_band_eV": 0.38}, "structure": {"cell": {"a": 6.968, "b": 6.831, "c": 8.752, "beta": 108.71}, "sites": [["Sr", "2e", 0.0478, 0.25, 0.3606], ["Sr", "2e", 0.0673, 0.25, 0.9191], ["Sr", "4f", 0.486, 0.0068, 0.2518], ["P", "2e", 0.7082, 0.25, 0.0491], ["P", "2e", 0.7629, 0.25, 0.5661], ["O", "2e", 0.25, 0.25, 0.1938]], "relaxed_in": "r²SCAN+rVV10", "starting_structure": "a calculated one from the Alexandria database"}, "ground_state": {"method": "r²SCAN+rVV10", "program": "dft", "energy_above_hull_meV_per_atom": 125, "magnetic_order": "none"}, "notes_on_the_results": {"notes": ["The valence band comes within 0.02 eV of its top at Γ too.", "The remaining notes are on the crystal's structure and ground state.", "The crystal lies 125 meV per atom above another structure of this formula, one from the Materials Project in space group I4/mmm.", "At its size, the gap in r²SCAN+rVV10 is typically 20 to 40% too narrow, by our tests, and can be under half the real one."]}, "run_times": {"this_property": ["r²SCAN+rVV10 single point with band energies, 6 runs (14 atoms, 60 k-points): from 9 s to 25 s (both of those: bands at 320 k-points) on 16 vCPUs, summing to 1.7 min.", "BoltzTraP2, band interpolation and Boltzmann transport (14 atoms, 6 bands, 745 irreducible k-points): 20 s on 4 vCPUs (AMD EPYC).", "Together these used 29 vCPU-minutes."]}}